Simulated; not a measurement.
{"formula": "Zr3Ni3As4", "space_group": "I-43d", "property": "electric field gradients and quadrupole couplings", "method": {"name": "r²SCAN", "program": "our DFT code", "known_error": "In our tests on 74 crystals, 83 quadrupole couplings of various elements lay typically 10% from the measured ones, and within 25% four times in five, though small ones can be far off."}, "notes": ["The gradients are for atoms at rest. Vzz is the tensor's principal value of largest size. A coupling is the size of eQVzz/h, for the isotope's tabulated quadrupole moment Q (Stone, IAEA, INDC(NDS)-0833, 2021).", "The gradient at Ni is less sure than the known error says. In our repeats of gradients over 0.3 × 10²¹ V/m² that passed our other checks, our DFT code's and VASP's sizes differed by over a quarter at 17 of 48 sites of Ni and 12 of 44 of Ir, against 4% of all others."], "structure": {"cell": {"a": 8.632}, "sites": [["Zr", "12a", 0.375, 0, 0.25], ["Ni", "12b", 0.875, 0, 0.25], ["As", "16c", 0.0799, 0.0799, 0.0799]], "relaxed_in": "r²SCAN", "starting_structure": "a calculated one from the Open Quantum Materials Database"}, "values": {"sites": {"Zr": {"Vzz_1e21_V_per_m2": 5.64, "asymmetry": 0.0, "isotope": "91Zr", "quadrupole_coupling_size_MHz": 24.0, "highest_NQR_line_MHz": 7.2}, "Ni": {"Vzz_1e21_V_per_m2": 0.92, "asymmetry": 0.0, "isotope": "61Ni", "quadrupole_coupling_size_MHz": 3.62, "highest_NQR_line_MHz": 1.81}, "As": {"Vzz_1e21_V_per_m2": -8.4, "asymmetry": 0.0, "Vzz_axis": "along ⟨111⟩", "isotope": "75As", "quadrupole_coupling_size_MHz": 63.2, "highest_NQR_line_MHz": 31.6}}}, "ground_state": {"method": "r²SCAN", "program": "our DFT code", "energy_above_hull_meV_per_atom": 14, "magnetic_order": "none"}, "notes_on_the_results": {"notes": ["Among the atoms of As, Vzz lies along 4 different directions.", "By Löwdin's projections, As's p orbital along the axis of Vzz holds 1.37 electrons, and the two across it 1.26 each on average. These counts move charge from anions to cations, so they compare only between sites with like neighbours, and to about 0.03 electron. In our tests an imbalance of under 0.2 electron followed the gradient poorly.", "The remaining notes are on the crystal's structure and ground state.", "At its size, the gap in r²SCAN is typically 20 to 40% too narrow, by our tests, and can be under half the real one."]}, "run_times": {"this_property": ["Our DFT code, r²SCAN single point with electric field gradients (20 atoms, 5×5×5 k-mesh): 24 s on 4 vCPUs (AMD EPYC).", "Our DFT code, r²SCAN single point (20 atoms, 5×5×5 k-mesh): 32 s on 4 vCPUs (AMD EPYC).", "Together these used 3.7 vCPU-minutes."]}}